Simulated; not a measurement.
{"formula": "C10H8CoN2S2", "space_group": "C2/c", "property": "orbital make-up of the electronic states", "method": {"name": "r²SCAN+rVV10, with Löwdin's projections of the states", "program": "our DFT code", "known_error": "In our tests on 61 crystals, our DFT code and VASP agreed within 0.05 eV on a centre and 1 point on a share nine times in ten, but another choice of orbitals often changes a share by 10 to 60% of itself, and typically moves a centre by 0.1 eV, or by 0.3 for an early metal's d and 0.7 for a metal's p."}, "notes": ["Our DFT code projects the states on free atoms' orbitals, made orthogonal by Löwdin's method, and our own script averages over energy, so counts and shares are approximate.", "A shell's centre is the mean energy of the middle 80% of its filled states, over all its element's atoms, and its marks are the means around their 10% and 90% points. Its count includes its share of the bonds, so a formally empty shell has one too.", "Energies are from the valence-band top, and states are counted down to −12 eV. A shell may have gaps between its marks, so its centre is a mean and needn't be a level. Weight in a distant band can pull a mark far out, and the centre too.", "The shares of the highest filled and the lowest empty state are means over any states that are degenerate with them. Those within 0.3 eV can differ, since a flatter band nearby can outweigh that state.", "The rest of the states lies in shells that aren't named, such as most elements' outer s, or in no orbital, as between the atoms. Most metals' empty p shells aren't projected on, so their neighbours' counts and shares take in part of that weight.", "The remaining notes are on the crystal's structure and ground state.", "Without a U, the gap in r²SCAN+rVV10 of a compound with moments on an open d shell can be several times too narrow.", "r²SCAN+rVV10 can choose the wrong magnetic order, or give one to a crystal that really has none."], "caution": "Some of these results are doubtful; see the notes after them.", "structure": {"cell": {"a": 10.443, "b": 10.743, "c": 9.808, "beta": 99.33}, "sites": [["N", "8f", 0.1449, -0.0103, 0.3195], ["H", "8f", 0.0927, 0.4703, 0.4362], ["H", "8f", 0.078, 0.1116, 0.1603], ["H", "8f", 0.2472, 0.2365, 0.7812], ["H", "8f", 0.228, 0.1149, 0.9884], ["Co", "4e", 0, 0.872, 0.25], ["C", "8f", 0.1499, 0.3406, 0.6048], ["C", "8f", 0.1629, 0.4484, 0.527], ["C", "8f", 0.1539, 0.0954, 0.2479], ["C", "8f", 0.2476, 0.3196, 0.7188], ["C", "8f", 0.2361, -0.0295, 0.4314], ["S", "8f", -0.0193, 0.2408, 0.9388]], "relaxed_in": "r²SCAN+rVV10", "starting_structure": "a measured one from the Crystallography Open Database"}, "values": {"filled_shells": {"N 2p": {"electrons_per_atom": 3.4, "centre_eV": -5.48, "lower_mark_eV": -9.3, "upper_mark_eV": -2.1}, "H 1s": {"electrons_per_atom": 0.7, "centre_eV": -6.74, "lower_mark_eV": -10.3, "upper_mark_eV": -4.3}, "Co 3d": {"electrons_per_atom": 7.4, "centre_eV": -2.11, "lower_mark_eV": -4.7, "upper_mark_eV": -0.4}, "C 2p": {"electrons_per_atom": 2.7, "centre_eV": -5.68, "lower_mark_eV": -9.7, "upper_mark_eV": -2.2}, "S 3p": {"electrons_per_atom": 4.4, "centre_eV": -2.52, "lower_mark_eV": -5.9, "upper_mark_eV": -0.5}}, "shares_within_0.3_eV_of_the_valence_band_top_percent": {"Co 3d": 51, "S 3p": 32, "C 2p": 11, "N 2p": 5, "the rest": 1}, "shares_within_0.3_eV_of_the_conduction_band_bottom_percent": {"Co 3d": 64, "S 3p": 16, "C 2p": 12, "N 2p": 2, "the rest": 5}, "shares_of_the_highest_filled_state_percent": {"Co 3d": 50, "S 3p": 34, "C 2p": 10, "N 2p": 4, "the rest": 1}, "shares_of_the_lowest_empty_state_percent": {"Co 3d": 62, "S 3p": 15, "C 2p": 15, "N 2p": 3, "the rest": 5}}, "ground_state": {"method": "r²SCAN+rVV10", "program": "our DFT code", "energy_above_hull_meV_per_atom": 228, "magnetic_order": "antiferromagnetic"}, "notes_on_the_results": {"notes": ["What a shell has below the lowest energy that is counted, as in the 2s bands of N, O and F, is left out, so its count can be short. That limit may run through a band here, so the marks and centres of H 1s may depend on it.", "The remaining notes are on the crystal's structure and ground state.", "The crystal's relaxation moved far from the starting structure.", "Its volume ends 10% smaller and its cell's c ends 15% shorter than in the measured structure from which it began. The calculation leaves out thermal and zero-point expansion."]}, "run_times": {"this_property": ["Our DFT code, r²SCAN+rVV10 single point with density of states (92 atoms, 3×3×3 k-mesh, 6×6×6 k-mesh for the density of states, spin-polarised): 9.6 min on 16 vCPUs (AMD EPYC)."]}}